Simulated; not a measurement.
{"material": "amorphous SiO₂/largely crystalline HfO₂ with an oxide layer of 50% Ge and 50% Mo", "family": "dipole layers between amorphous silica and largely crystalline hafnia", "design": {"dopant": "Mo", "codopant": "Ge", "share": 50}, "added_cations_1e14_per_cm2": {"Ge": 3.63, "Mo": 3.63}, "method": "Learned potentials made this structure. NEP89 quenched the two films, and PET-MAD relaxed them, and then, with every mass set to 25 u, melted the middle of the stack at 5000 K, held it at 3200 K for 4.5 ps, cooled it to 1400 K in 9 ps and then to 100 K, and relaxed it. r²SCAN at 500 eV (PAW, Γ point, dipole correction) then relaxed it for up to 12 steps, towards 0.12 eV/Å. Atoms tagged 0 stayed where the potentials put them, and those tagged 2 moved as one body. The undoped stacks' and crystalline oxides' values were calculated beforehand in the DFT code, with the same PAW files. A threshold shift is the vacuum step of a blank, which is the same stack with a layer of HfO₂, less this stack's.", "check_against_measurements": "This method missed its check: for six elements, differences between mean shifts were 0.32 V off, where 0.25 was allowed and predicting no change gives 0.44. That supports a large change's direction, and not its size. The other quantities are unchecked. No measured shift was compared for Ge. No measured shift was compared for Mo.", "limits": "There is no silicon channel, gate metal or fixed charge, and the layer was put at the interface by hand. The potentials have no explicit long-range electrostatics. PET-MAD's energies favour large dipoles more than r²SCAN's do, so it probably exaggerates differences between layers. The slab's free faces can set its gap. The melt's height is fixed by an assumed volume for each oxide, which the added thickness mostly repeats.", "note": "This is one small glass. Its step scatters from glass to glass by 0.6 to 1.2 V, depending on the layer, so only the mean of many is a prediction. A state's shares are as the DFT code divides it among the atoms, and another division would give other shares.", "zero_of_the_shifts": "The blank only adds HfO₂ to HfO₂, which should shift nothing, yet its vacuum step lies 0.26 ± 0.05 V from that of the stack with no layer, for an unknown cause. So the zero of these shifts is unsure by about that much, and those from the blank were mostly more negative than the measured ones.", "threshold_shift_of_all_cells_V": {"mean": -0.362, "standard_error": 0.067, "cells": 127, "mean_from_the_stack_with_no_layer": -0.097}, "r2SCAN": {"vacuum_step_hafnia_less_silica_eV": -2.023, "slab_gap_eV": 2.467, "highest_filled_state_shares": {"O": 0.97, "Si": 0.0, "Hf": 0.02, "Mo": 0.01, "Ge": 0.0}, "lowest_empty_state_shares": {"O": 0.37, "Si": 0.0, "Hf": 0.06, "Mo": 0.57, "Ge": 0.0}, "threshold_shift_V": 1.017, "largest_force_left_eV_per_angstrom": 0.45, "dopants": {"Ge": {"effective_coordination_number": 3.98, "oxygen_bond_angstrom": 1.746, "share_of_its_oxygens_on_Si": 0.33, "share_of_its_oxygens_on_Hf": 0.4}, "Mo": {"effective_coordination_number": 4.18, "oxygen_bond_angstrom": 1.816, "share_of_its_oxygens_on_Si": 0.05, "share_of_its_oxygens_on_Hf": 0.63}}, "Si_O_Si_bridges": 45, "oxygens_on_one_Si": 6, "O_O_bonds": 0}, "structure_from_the_learned_potentials": {"cell_angstrom": [10.5, 10.5, 30.0], "elements": "O Si O Si O O O O O O Si O Si O O O O Si O Si O O O Si O O Si O O O O Si Si Si O O Si O Si O O O O O O O Si Si Si O Si O Si Si O Si O O O O Si O Si Si O O O O O O Si O O Hf O O Hf Hf Hf Hf O Hf O O Hf O Hf Hf Hf Hf O Hf O O O Hf O O Hf Hf O O O O O O O O O O O Hf Hf O O O O O Hf O Hf Hf O Hf Hf O O O Hf O O O O O O O Hf O O O O O O O O O O O O Mo Mo O O O Ge O O O O O Mo Ge O Ge Ge O O Mo O O O O", "tags": "0111001110100100101001000110011000001110001100011101000001111011111110112112122221121222211112211221122221221212112122212112111222211211111212111111111111111111111111111111", "positions_angstrom": [[3.092, 1.121, 7.606], [10.153, 9.092, 10.883], [5.148, 6.356, 9.925], [7.49, 8.007, 10.985], [2.183, 6.984, 5.815], [3.866, 6.94, 7.856], [1.868, 1.984, 9.85], [9.916, 8.493, 9.385], [2.671, 0.116, 11.641], [9.058, 6.115, 8.524], [2.41, 9.376, 10.65], [5.565, 9.463, 7.448], [1.804, 0.98, 8.572], [10.489, 6.189, 10.572], [3.583, 2.873, 5.792], [0.832, 9.074, 6.454], [8.301, 1.695, 10.422], [8.568, 6.41, 7.014], [1.948, 9.976, 9.221], [7.041, 9.083, 8.009], [3.903, 4.361, 8.089], [1.289, 8.517, 17.149], [1.005, 6.893, 8.127], [4.42, 4.039, 6.575], [9.868, 6.897, 6.124], [6.076, 8.117, 11.756], [5.337, 3.087, 11.219], [9.535, 0.22, 5.446], [8.294, 2.97, 8.075], [0.652, 3.961, 14.376], [3.765, 8.553, 10.44], [8.001, 0.454, 5.978], [0.483, 0.132, 6.18], [3.167, 1.306, 6.001], [6.786, 10.088, 5.24], [8.024, 4.979, 6.391], [3.158, 5.38, 11.655], [7.851, 6.425, 10.991], [9.158, 5.5, 11.216], [7.524, 7.674, 7.256], [7.779, 2.079, 5.8], [0.487, 0.898, 7.627], [7.153, 8.782, 9.584], [9.614, 5.346, 12.761], [7.997, 10.326, 7.507], [5.934, 3.531, 6.782], [3.774, 6.914, 6.211], [7.925, 3.078, 9.683], [2.784, 1.651, 11.188], [1.144, 8.549, 11.294], [7.532, 3.424, 6.723], [3.873, 6.718, 12.227], [3.947, 5.738, 8.962], [5.308, 9.598, 5.851], [4.627, 8.132, 5.5], [0.841, 7.464, 6.603], [4.285, 0.281, 5.434], [6.341, 3.421, 9.96], [8.135, 0.628, 12.824], [8.805, 8.664, 11.673], [9.147, 1.223, 11.717], [4.343, 5.45, 5.747], [10.3, 6.925, 9.166], [4.756, 7.462, 11.099], [8.865, 4.122, 10.469], [1.808, 5.22, 12.501], [4.328, 4.259, 11.7], [2.76, 5.544, 10.072], [5.302, 7.931, 14.65], [1.712, 0.873, 5.369], [0.556, 5.317, 13.5], [6.266, 2.678, 12.456], [3.708, 3.069, 22.753], [9.024, 6.52, 20.674], [7.978, 6.257, 18.947], [8.909, 8.316, 24.708], [2.057, 10.133, 16.251], [10.205, 3.065, 24.336], [2.294, 8.317, 23.235], [4.957, 3.065, 24.337], [6.429, 10.065, 22.945], [7.552, 2.982, 16.788], [2.382, 2.948, 19.211], [8.958, 6.564, 22.75], [1.115, 1.233, 19.548], [8.908, 1.318, 24.707], [10.205, 6.564, 24.335], [10.207, 10.064, 24.336], [7.542, 1.315, 23.232], [1.533, 8.261, 19.073], [0.069, 9.748, 19.857], [3.81, 3.032, 20.618], [7.629, 4.959, 16.623], [8.957, 10.064, 22.75], [3.66, 8.318, 24.711], [8.957, 3.047, 20.492], [4.586, 4.087, 18.571], [3.659, 4.822, 24.712], [2.293, 4.818, 23.236], [6.327, 4.966, 19.499], [2.44, 4.771, 21.056], [0.85, 4.815, 24.758], [3.659, 1.318, 24.71], [8.909, 4.817, 24.708], [1.18, 6.567, 22.947], [7.682, 4.842, 21.107], [8.959, 3.065, 22.749], [6.102, 8.314, 24.756], [2.491, 1.308, 21.166], [6.431, 3.065, 22.947], [7.144, 2.281, 15.006], [4.957, 10.064, 24.337], [5.104, 0.211, 17.877], [8.212, 8.478, 21.018], [6.101, 1.315, 24.758], [1.962, 3.565, 16.861], [1.18, 3.065, 22.948], [1.18, 10.067, 22.948], [7.544, 4.815, 23.232], [10.163, 4.759, 20.682], [2.292, 1.316, 23.236], [3.755, 6.374, 20.589], [2.821, 8.265, 20.958], [7.542, 8.316, 23.232], [3.882, 10.161, 20.616], [10.414, 5.261, 17.697], [4.738, 1.43, 19.877], [3.708, 10.066, 22.752], [4.956, 6.564, 24.336], [6.429, 6.565, 22.945], [3.709, 6.568, 22.752], [5.036, 4.612, 21.002], [5.35, 6.664, 19.529], [0.851, 8.316, 24.76], [9.152, 7.502, 16.739], [7.746, 1.231, 21.125], [1.092, 4.691, 19.24], [3.147, 9.808, 14.556], [10.438, 2.895, 19.06], [0.851, 1.314, 24.76], [6.188, 10.112, 16.3], [6.101, 4.814, 24.758], [0.876, 0.936, 17.476], [3.446, 1.296, 16.942], [2.456, 6.383, 19.011], [10.213, 0.179, 11.083], [4.373, 3.868, 15.736], [3.913, 9.37, 16.832], [2.325, 2.498, 12.492], [10.063, 7.952, 15.197], [4.904, 9.505, 15.054], [8.771, 7.981, 14.15], [10.066, 2.314, 12.493], [5.562, 0.187, 13.737], [0.944, 2.442, 13.544], [2.532, 10.158, 19.112], [1.199, 1.531, 15.03], [4.325, 1.904, 10.776], [5.24, 9.48, 19.436], [9.459, 2.67, 16.462], [3.887, 3.113, 17.148], [6.768, 1.437, 13.574], [5.697, 2.172, 17.35], [0.638, 2.433, 16.54], [8.843, 5.909, 17.442], [0.095, 7.13, 19.787], [7.641, 3.334, 18.931], [8.852, 10.234, 20.508], [0.316, 9.526, 15.002], [10.089, 1.315, 20.896], [8.122, 10.416, 18.989], [0.649, 6.591, 14.527]]}, "structure_after_r2SCAN": {"cell_angstrom": [10.5, 10.5, 30.0], "elements": "O Si O Si O O O O O O Si O Si O O O O Si O Si O O O Si O O Si O O O O Si Si Si O O Si O Si O O O O O O O Si Si Si O Si O Si Si O Si O O O O Si O Si Si O O O O O O Si O O Hf O O Hf Hf Hf Hf O Hf O O Hf O Hf Hf Hf Hf O Hf O O O Hf O O Hf Hf O O O O O O O O O O O Hf Hf O O O O O Hf O Hf Hf O Hf Hf O O O Hf O O O O O O O Hf O O O O O O O O O O O O Mo Mo O O O Ge O O O O O Mo Ge O Ge Ge O O Mo O O O O", "tags": "0111001110100100101001000110011000001110001100011101000001111011111110112112122221121222211112211221122221221212112122212112111222211211111212111111111111111111111111111111", "positions_angstrom": [[3.092, 1.121, 7.606], [10.177, 9.061, 10.902], [5.154, 6.367, 9.914], [7.517, 7.972, 10.983], [2.183, 6.984, 5.815], [3.866, 6.94, 7.856], [1.807, 1.996, 9.829], [9.94, 8.484, 9.397], [2.672, 0.152, 11.646], [9.058, 6.115, 8.524], [2.433, 9.396, 10.664], [5.565, 9.463, 7.448], [1.804, 0.98, 8.572], [10.503, 6.17, 10.564], [3.583, 2.873, 5.792], [0.832, 9.074, 6.454], [8.269, 1.649, 10.374], [8.568, 6.41, 7.014], [1.971, 9.985, 9.231], [7.041, 9.083, 8.009], [3.903, 4.361, 8.089], [1.395, 7.918, 17.41], [1.005, 6.893, 8.127], [4.42, 4.039, 6.575], [9.868, 6.897, 6.124], [6.105, 8.103, 11.756], [5.316, 3.056, 11.292], [9.535, 0.22, 5.446], [8.294, 2.97, 8.075], [0.624, 3.901, 14.368], [3.799, 8.588, 10.457], [8.001, 0.454, 5.978], [0.483, 0.132, 6.18], [3.167, 1.306, 6.001], [6.786, 10.088, 5.24], [8.024, 4.979, 6.391], [3.188, 5.381, 11.695], [7.86, 6.384, 10.986], [9.177, 5.473, 11.213], [7.524, 7.674, 7.256], [7.779, 2.079, 5.8], [0.487, 0.898, 7.627], [7.181, 8.766, 9.584], [9.64, 5.337, 12.76], [7.997, 10.326, 7.507], [5.934, 3.531, 6.782], [3.774, 6.914, 6.211], [7.925, 3.065, 9.692], [2.726, 1.686, 11.159], [1.178, 8.558, 11.309], [7.532, 3.424, 6.723], [3.901, 6.734, 12.226], [3.947, 5.738, 8.962], [5.308, 9.598, 5.851], [4.627, 8.132, 5.5], [0.841, 7.464, 6.603], [4.285, 0.281, 5.434], [6.364, 3.416, 10.073], [8.021, 0.472, 12.713], [8.848, 8.575, 11.691], [9.064, 1.157, 11.688], [4.343, 5.45, 5.747], [10.302, 6.916, 9.166], [4.776, 7.472, 11.092], [8.9, 4.088, 10.466], [1.836, 5.259, 12.55], [4.361, 4.265, 11.799], [2.794, 5.511, 10.102], [5.555, 7.674, 14.778], [1.712, 0.873, 5.369], [0.568, 5.282, 13.527], [6.125, 2.495, 12.559], [3.455, 2.627, 22.917], [8.743, 6.067, 20.838], [7.854, 5.867, 19.02], [8.655, 7.873, 24.871], [2.358, 9.571, 16.795], [9.952, 2.622, 24.499], [2.041, 7.875, 23.398], [4.704, 2.623, 24.501], [6.176, 9.623, 23.109], [7.698, 2.624, 16.831], [2.18, 2.62, 19.347], [8.704, 6.122, 22.913], [0.899, 0.847, 19.614], [8.655, 0.875, 24.871], [9.952, 6.122, 24.499], [9.953, 9.622, 24.5], [7.289, 0.873, 23.396], [1.328, 7.766, 19.341], [-0.274, 9.302, 19.856], [3.509, 2.531, 20.803], [7.697, 4.6, 16.664], [8.704, 9.622, 22.914], [3.406, 7.876, 24.874], [8.714, 2.621, 20.66], [4.705, 3.89, 18.112], [3.406, 4.379, 24.875], [2.04, 4.376, 23.4], [6.158, 4.573, 19.457], [2.217, 4.349, 21.299], [0.596, 4.373, 24.921], [3.406, 0.876, 24.874], [8.656, 4.374, 24.872], [0.927, 6.125, 23.11], [7.389, 4.422, 21.238], [8.706, 2.623, 22.913], [5.849, 7.872, 24.919], [2.194, 0.849, 21.292], [6.177, 2.622, 23.11], [7.358, 2.029, 15.01], [4.703, 9.622, 24.5], [5.448, -0.224, 18.192], [7.981, 8.053, 21.162], [5.848, 0.872, 24.922], [2.231, 2.934, 16.719], [0.926, 2.623, 23.112], [0.927, 9.625, 23.111], [7.29, 4.373, 23.396], [9.885, 4.323, 20.948], [2.039, 0.874, 23.4], [3.618, 5.921, 20.772], [2.607, 7.837, 21.128], [7.289, 7.873, 23.396], [3.657, 9.73, 20.759], [10.36, 4.906, 17.928], [4.539, 1.02, 20.058], [3.455, 9.624, 22.916], [4.703, 6.122, 24.499], [6.176, 6.122, 23.109], [3.455, 6.126, 22.915], [4.764, 4.07, 20.842], [5.258, 6.295, 19.817], [0.598, 7.873, 24.923], [9.172, 7.181, 16.898], [7.498, 0.804, 21.28], [0.865, 4.319, 19.557], [3.292, 9.393, 15.021], [10.258, 2.506, 19.324], [0.598, 0.872, 24.923], [6.447, 9.712, 16.519], [5.848, 4.372, 24.921], [0.99, 0.582, 17.521], [3.698, 0.765, 17.289], [2.319, 5.928, 19.254], [10.19, 0.149, 11.105], [4.64, 3.001, 15.45], [4.269, 8.884, 17.212], [2.198, 2.546, 12.42], [10.159, 7.83, 15.44], [5.12, 9.195, 15.309], [8.924, 8.16, 14.371], [9.889, 2.295, 12.496], [5.608, -0.02, 14.013], [0.82, 2.408, 13.468], [2.312, 9.68, 19.219], [1.043, 1.304, 14.79], [4.254, 1.973, 10.732], [5.148, 9.073, 19.809], [9.633, 2.375, 16.665], [4.102, 2.599, 16.976], [6.74, 1.252, 13.615], [5.918, 1.717, 17.455], [0.772, 1.956, 16.415], [8.824, 5.588, 17.547], [-0.072, 6.616, 20.095], [7.576, 3.001, 19.026], [8.563, 9.799, 20.616], [0.56, 9.323, 15.481], [9.827, 0.815, 20.97], [7.704, 9.995, 19.13], [0.645, 6.499, 14.616]]}, "run_times": ["melt and quench of 2 cells with the learned potential PET-MAD, 64 runs (172 atoms): 2,213 to 8,244 s each on 4 vCPUs (AMD EPYC, Intel Xeon).", "r²SCAN relaxation, 128 runs (172 atoms): 115 to 1,035 s each on 16 vCPUs (AMD EPYC, Intel Xeon).", "HSE06 single point, 4 runs (172 atoms): 483 to 725 s each on 16 vCPUs (AMD EPYC, Intel Xeon)."]}